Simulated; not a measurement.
{"formula": "Sr4MgAg3", "space_group": "Pmm2", "property": "plasma frequency and Fermi velocity", "method": {"name": "r²SCAN", "program": "The DFT code and BoltzTraP2 26.3.1", "known_error": "In our tests on 28 metals, its plasma frequencies missed the measured ones by 13% in the median and were mostly too high, most of all in the magnets Fe and FeSn, at 1.7 and 2.6 times the measured."}, "notes": ["BoltzTraP2 interpolated the bands from 360 irreducible k-points. The sums over the Fermi surface are at 300 K, without spin–orbit coupling. The plasma frequency is Drude's, unscreened. All electrons are taken to have one mean free path λ, which isn't calculated. Correlations that make electrons heavier are left out."], "values": {"plasma_frequency_eV": 3.73, "rms_fermi_velocity_1e5_m_per_s": 5.63, "resistivity_times_mean_free_path_1e-16_ohm_m2": 21.4, "lowest_plasma_frequency_eV": 3.11, "highest_plasma_frequency_eV": 4.43, "resistivity_times_mean_free_path_along_best_axis_1e-16_ohm_m2": 15.6, "resistivity_times_mean_free_path_along_worst_axis_1e-16_ohm_m2": 30.7}, "structure": {"cell": {"a": 4.567, "b": 4.775, "c": 12.268}, "sites": [["Sr", "1a", 0, 0, 0], ["Sr", "1b", 0, 0.5, 0.2683], ["Sr", "1c", 0.5, 0, 0.4773], ["Sr", "1d", 0.5, 0.5, 0.7812], ["Mg", "1a", 0, 0, 0.6904], ["Ag", "1b", 0, 0.5, 0.564], ["Ag", "1c", 0.5, 0, 0.199], ["Ag", "1d", 0.5, 0.5, 0.0675]], "relaxed_in": "r²SCAN", "starting_structure": "a calculated one from the Alexandria database"}, "ground_state": {"method": "r²SCAN", "program": "dft", "energy_above_hull_meV_per_atom": 26, "magnetic_order": "none"}, "notes_on_the_results": {"notes": ["The plasma frequency is 4.43 eV along b, 3.54 along a and 3.11 along c, with a root mean square of 3.73. On their own k-mesh, these sums have 0.56 states per eV and atom at the Fermi level.", "The resistivity times λ is 15.6 × 10⁻¹⁶ Ω m² along b, 23.0 along a and 30.7 along c, with a harmonic mean of 21.4."]}, "run_times": {"this_property": ["r²SCAN single point with band energies (8 atoms, 160 k-points, bands at 64 k-points): 46 s on 4 vCPUs (AMD EPYC).", "r²SCAN single point with band energies, 4 runs (8 atoms, 160 k-points): from 15 s (bands at 150 k-points) to 24 s (bands at 320 k-points) on 16 vCPUs (AMD EPYC), summing to 79 s.", "BoltzTraP2, band interpolation and Boltzmann transport, 3 runs (8 atoms): from 6 s (8 bands, 64 irreducible k-points) to 8 s (7 bands, 360 irreducible k-points) on 4 vCPUs (AMD EPYC), summing to 20 s.", "Together these used 25 vCPU-minutes."]}}